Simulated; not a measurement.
{"formula": "SrNb2O6", "space_group": "P-31m", "property": "core-level binding energy in X-ray photoemission", "of": {"line": "Sr 3d5/2"}, "method": {"name": "HSE06 without the valence electrons' spin–orbit coupling, with a core electron taken out of one atom in a supercell of 54 atoms, and the valence electrons relaxed (ΔSCF)", "program": "dft", "known_error": "In our tests without moments, this calculation in HSE06 put 15 measured lines of elements past Ti too low by 0.4 to 2.8 eV, so only differences between one element's crystals should be set against measurements."}, "notes": ["The hole leaves the supercell charged. The DFT code adds 0.52 eV for its periodic images, with the electrons' permittivity of 3.1 to 4.6 that it gives in r²SCAN.", "Counted from the valence band's top, an energy tells as much of that top as of the atom's charge, and a spectrum that is counted from the Fermi level would lie higher.", "The energies are the calculation's own, with no measured line to set their scale. In the supercell, the DFT code's search for a lower state of the electrons was off. Satellites, vibrations and surfaces are left out.", "The remaining notes are on the crystal's structure and ground state.", "In a wide-gap oxide of Ti, V, Nb, Ta, Mo or W, the gap in r²SCAN is typically 0 to 15% below the measured edge of absorption, by our tests."], "structure": {"cell": {"a": 5.314, "c": 5.299}, "sites": [["Sr", "1a", 0, 0, 0], ["Nb", "2d", "1/3", "2/3", 0.5], ["O", "6k", 0.3817, 0, 0.293]], "relaxed_in": "r²SCAN", "starting_structure": "a calculated one from the Alexandria database"}, "values": {"binding_energy_from_the_valence_band_top_eV": 129.06, "counted_from": "the valence band's top"}, "ground_state": {"method": "r²SCAN", "program": "dft", "energy_above_hull_meV_per_atom": 34, "magnetic_order": "none"}, "notes_on_the_results": {"notes": ["The same calculation in plain r²SCAN gives 131.15 eV. Part of that difference is the core's own, and alike in all of the element's crystals.", "The remaining notes are on the crystal's structure and ground state.", "The crystal lies 34 meV per atom above another structure of this formula, a measured one (COD 1530911) in space group P2_1/c."]}, "run_times": {"this_property": ["HSE06 single point (9 atoms, 4×4×4 k-mesh): 10 s on 16 vCPUs (AMD EPYC).", "r²SCAN DFPT permittivity and Born charges with their ground state (9 atoms, 81 k-points, further k-points of its own for the field's response): 9 s on 4 vCPUs (AMD EPYC).", "pydefect, image-charge correction: 1 s on 4 vCPUs (AMD EPYC).", "HSE06 ΔSCF core-level binding energy from a ground state and a spin-polarised core-hole run (54 atoms, 9 k-points): 8.2 min on 16 vCPUs (AMD EPYC).", "r²SCAN single point (9 atoms, 54 k-points): 8 s on 4 vCPUs (AMD EPYC).", "r²SCAN ΔSCF core-level binding energy from a ground state and a spin-polarised core-hole run (54 atoms, 9 k-points): 23 s on 16 vCPUs (AMD EPYC).", "Together these used 2.3 vCPU-hours."]}}